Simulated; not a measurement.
{"formula": "Gd(NO3)(OH)2", "space_group": "P2_1", "property": "relaxed structure and ground state", "method": {"name": "r²SCAN+rVV10", "program": "dft", "in_general": "The crystal is relaxed with density functional theory in a plane-wave PAW code, using r²SCAN+rVV10, with spin. That is r²SCAN, a meta-GGA functional, with the nonlocal rVV10 term for dispersion forces. DFT starts from a learned potential's guess (PET-MAD or PET-OMat) where that lies near the starting structure, and from the starting structure too where the guess goes far. A few collinear magnetic orders are tried wherever a moment survives, and the relaxation keeps the starting symmetry unless such an order lowers it. All this is at 0 K, for perfectly ordered crystals, without zero-point energy, spin–orbit coupling or a Hubbard U."}, "values": {"volume_Å3_per_atom": 9.79, "density_g_per_cm3": 4.77, "formation_energy_eV_per_atom": -1.657, "cohesive_energy_eV_per_atom": 4.77, "band_gap_eV": 4.11, "least_direct_gap_eV": 4.11, "magnetic_order": "antiferromagnetic", "net_spin_moment_μB_per_formula_unit": 0.0, "largest_atomic_spin_moment_μB": 6.89}, "structure": {"cell": {"a": 6.245, "b": 3.71, "c": 7.663, "beta": 97}, "sites": [["Gd", "2a", 0.2362, 0, 0.4059], ["N", "2a", 0.28, 0.3772, 0.0686], ["H", "2a", 0.0999, 0.9968, 0.7613], ["H", "2a", 0.3337, 0.4795, 0.6909], ["O", "2a", 0.0229, 0.0049, 0.6437], ["O", "2a", 0.1546, 0.115, 0.0773], ["O", "2a", 0.3138, 0.5116, 0.9296], ["O", "2a", 0.3742, 0.4974, 0.2146], ["O", "2a", 0.3766, 0.4942, 0.574]], "relaxed_in": "r²SCAN+rVV10", "starting_structure": "a measured one from the Crystallography Open Database", "before_relaxation": {"space_group": "P2_1", "cell": {"a": 6.355, "b": 3.723, "c": 7.749, "beta": 96.92}, "sites": [["Gd", "2a", 0.2369, 0, 0.4086], ["N", "2a", 0.2769, 0.3697, 0.0728], ["H", "2a", 0.0838, 0.9987, 0.7533], ["H", "2a", 0.3261, 0.4976, 0.6797], ["O", "2a", 0.02, 0.0097, 0.6403], ["O", "2a", 0.1529, 0.1111, 0.0842], ["O", "2a", 0.3104, 0.5017, 0.9319], ["O", "2a", 0.371, 0.4787, 0.2138], ["O", "2a", 0.3785, 0.5037, 0.5749]]}}, "measured": ["Measured at an unlisted temperature: a = 6.355 Å, b = 3.723 Å, c = 7.749 Å and β = 96.92° (Song et al., Chemistry of Materials, 2017; COD 4002700). The relaxed volume is 3.2% smaller. In the measured cell, the relaxed fractional coordinates put every atom but H within 0.06 Å of its measured place, and every H within 0.13 Å. A measured place of H is often rough, above all where it was found with X-rays, which hardly see H and put it too near the atom that it is bonded to."], "notes_on_the_results": {"notes": ["Relaxed Gd(NO₃)(OH)₂: space group P2_1, 18 atoms in the primitive cell, 9.79 Å³ per atom, 4.77 g/cm³", "Neighbours: Gd has 9 O at 2.35 to 2.58 Å. N has 3 O (1 at 1.22, 1 at 1.26 and 1 at 1.28 Å). H1 has 1 O at 0.97 Å, and faces 1 O at 2.44 Å (O–H···O 155°). H2 has 1 O at 0.97 Å, and faces 1 O at 1.85 Å (O–H···O 166°). O1 and O5 have 1 H at 0.97 Å and 3 Gd at 2.35 to 2.47 Å. O2 has 1 N at 1.26 Å and 1 Gd at 2.54 Å. O3 has 1 N at 1.22 Å. O4 has 1 N at 1.28 Å and 2 Gd at 2.57 and 2.58 Å. The shortest Gd–Gd distance is 3.71 Å.", "The strongest bonds, judged by their lengths, form layers, and the shortest contact between those is H–O at 1.85 Å. Between atoms other than H it is O–O at 2.80 Å.", "DFT ends in this structure both from the starting structure and from a learned potential's guess.", "Formation energy: −1.657 eV per atom, from ferromagnetic hcp Gd (space group P6_3/mmc), N₂ molecules, H₂ molecules and O₂ molecules.", "Magnetism: antiferromagnetic, with no net moment. Spins are opposed in all of the Gd–Gd pairs at 3.71 Å and in half at 3.90 Å. The spins form alternating (012) layers, 2.7 Å apart. The moments within atomic spheres, whose radii are about 0.4 of each atom's shortest bond and so grow with it, are Gd ±6.89 μB.", "This is the lowest state found from ten collinear starts. On the structure relaxed from parallel spins, rougher runs with fewer k-points give the states these energies in meV per Gd, by the share of Gd–Gd pairs that are opposed: this order (all at 3.71 Å, half at 3.90 Å, none at 6.24 Å and half at 6.81 Å), −1.0; all at 3.71 Å, half at 3.90 Å, all at 6.24 Å and half at 6.81 Å, −1.0; none at 3.71 Å, all at 3.90 Å, none at 6.24 Å and all at 6.81 Å, −0.6; none at 3.71 Å, all at 3.90 Å, none at 6.24 Å and none at 6.81 Å, −0.6; parallel, 0. With the full k-points, and relaxed only where that promised a gain, this state lies 1.0 meV per Gd below parallel spins. Relaxing this order promised next to no gain, so its structure is the one to which the parallel start relaxed. The list leaves out further states, from −0.5 up.", "Band gap (r²SCAN+rVV10): 4.11 eV, direct. That is in the zone of the magnetic cell, which is twice as large as the crystal's primitive cell and folds its bands."]}, "run_times": {"this_calculation": ["r²SCAN+rVV10 single point, 10 runs (spin-polarised): from 6 s to 12 s (both of those: 36 atoms, 18 k-points, light settings) on 16 vCPUs, summing to 86 s.", "r²SCAN+rVV10 single point, 5 runs (18 atoms, spin-polarised): from 12 s (36 k-points, light settings) to 23 s (54 k-points) on 4 vCPUs (AMD EPYC), summing to 73 s.", "r²SCAN+rVV10 relaxation, 5 runs (spin-polarised): from 15 s (18 atoms, 36 k-points, 6 steps) to 97 s (36 atoms, 120 k-points, 2 steps) on 16 vCPUs, summing to 3.0 min.", "r²SCAN+rVV10 single point with band energies, 3 runs (36 atoms, 120 k-points, spin-polarised): from 93 s (bands at 60 k-points) to 2.1 min (bands at 111 k-points) on 16 vCPUs (AMD EPYC), summing to 5.4 min.", "Together these used 2.7 vCPU-hours."]}}